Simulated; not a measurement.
{"series": "Single impacts of Ar on bare GaN(10-10), along the normal, aimed at a point 0.1 Å from the highest Ga atom", "what_changes": "the impact's energy", "about": "These values are gathered from the members' own records, and the series may have further members that aren't given here. A pair of members is compared in the methods that have both. The methods disagree on it if two put it in opposite orders, each by more than any stated margin, and it's otherwise too close to tell if one is within that margin. Signs are counted likewise. A percentage is null where the mean size is within the margin. Agreement between methods doesn't show that they're right.", "quantities": [{"quantity": "the share of its energy that the projectile takes away, in %", "methods_and_checks": ["Each value is from one trajectory of a neutral atom into a slab at rest, by Born–Oppenheimer dynamics in VASP in the functional that is named. It hasn't been checked against measurements. The periodic cells are small, which can change what leaves and the damage. Such cells were tested against much larger ones with Ar, on a learned potential. Where either cell lost an atom off its top, both lost as many in about 70%. The counts of broken bonds differed by 28% of their mean. Bonds are judged by distance."], "members": [{"member": "15 eV", "note": "In r²SCAN: The Ar is reflected, and keeps 3.07 eV (20.5% of its energy). Nothing else leaves within 544 fs. No bond is left broken or new.", "r²SCAN": 20.5}, {"member": "25 eV", "note": "In r²SCAN: The Ar is reflected, and keeps 4.30 eV (17.2% of its energy). Nothing else leaves within 538 fs. No bond is left broken or new. Its own record lists a doubt.", "r²SCAN": 17.2}]}, {"quantity": "the projectile's greatest depth beneath the host's highest atom, in Å", "methods_and_checks": ["Each value is from one trajectory of a neutral atom into a slab at rest, by Born–Oppenheimer dynamics in VASP in the functional that is named. It hasn't been checked against measurements."], "members": [{"member": "15 eV", "r²SCAN": -1.15}, {"member": "25 eV", "note": "Its own record lists a doubt.", "r²SCAN": -1.02}]}, {"quantity": "the greatest kinetic energy of any of the slab's atoms, in eV", "methods_and_checks": ["Each value is from one trajectory of a neutral atom into a slab at rest, by Born–Oppenheimer dynamics in VASP in the functional that is named. It hasn't been checked against measurements."], "members": [{"member": "15 eV", "r²SCAN": 9.4}, {"member": "25 eV", "note": "Its own record lists a doubt.", "r²SCAN": 17.26}]}, {"quantity": "the potential energy at the step with the greatest force on the projectile, in eV", "methods_and_checks": ["Single points in VASP on structures from one r²SCAN trajectory for each member, counted from the slab at rest and the projectile far away. All the methods share those structures, and what an impact leaves is partly chance, so their agreement doesn't make a jump between members a trend. No such energy has been checked against a measurement."], "members": [{"member": "15 eV", "r²SCAN": 10.38, "r²SCAN+rVV10": 10.2, "PBEsol": 9.93, "RPBE": 11.04}, {"member": "25 eV", "note": "Its own record lists a doubt.", "r²SCAN": 17.11, "r²SCAN+rVV10": 16.91, "PBEsol": 16.47, "RPBE": 17.77}], "agreement": {"margin": 0.2, "all methods": {"on_each_member's_sign": {"agree": 2, "disagree": 0}, "on_each_pair's_order": {"agree": 1, "disagree": 0}}, "r²SCAN+rVV10 against r²SCAN": {"on_each_member's_sign": {"agree": 2, "disagree": 0}, "on_each_pair's_order": {"agree": 1, "disagree": 0}, "mean_difference": -0.19, "mean_absolute_difference_as_percent_of_the_mean_size": 1.4, "mean_absolute_difference_in_changes_between_members_as_percent_of_their_mean_size": 0.3}, "PBEsol against r²SCAN": {"on_each_member's_sign": {"agree": 2, "disagree": 0}, "on_each_pair's_order": {"agree": 1, "disagree": 0}, "mean_difference": -0.545, "mean_absolute_difference_as_percent_of_the_mean_size": 4.0, "mean_absolute_difference_in_changes_between_members_as_percent_of_their_mean_size": 2.8}, "RPBE against r²SCAN": {"on_each_member's_sign": {"agree": 2, "disagree": 0}, "on_each_pair's_order": {"agree": 1, "disagree": 0}, "mean_difference": 0.66, "mean_absolute_difference_as_percent_of_the_mean_size": 4.8, "mean_absolute_difference_in_changes_between_members_as_percent_of_their_mean_size": 0.0}}}]}